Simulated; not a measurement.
{"formula": "MgSiAs2", "space_group": "I-42d", "property": "shifts of the vibrations at Γ with pressure", "method": {"name": "harmonic modes at Γ, from force constants by perturbation theory in r²SCAN, in cells with 2% less and more volume, with the shape and atoms relaxed", "program": "The DFT code, with our own scripts for the modes and their slopes", "known_error": "In our tests on 14 insulators without moments, half of 62 measured slopes, all under 10 cm⁻¹ per GPa, were met within 0.4, and nine in ten within 1.1."}, "notes": ["A Grüneisen parameter is −d ln ν/d ln V, and a slope is that times the frequency over the bulk modulus, both at zero pressure and 0 K.", "In our tests, two codes' Grüneisen parameters differed by up to 0.15 for lines above 170 cm⁻¹, and mostly by up to 0.4 for those from 90 to 150, and none under 90 was compared. For a line near 90 cm⁻¹ that pressure softens fast, they were −5.9 and −4.4.", "Polar modes are taken at their transverse frequencies.", "The remaining notes are on the crystal's structure and ground state.", "The gap in r²SCAN is typically 20 to 30% too narrow, by our tests."], "values": {"highest_mode_slope_cm-1_per_GPa": 6.7, "highest_mode_gruneisen_parameter": 1.11, "least_gruneisen_parameter_of_modes_from_50_cm-1": -1.4, "modes": [{"frequency_cm-1": 86, "symmetry": "E", "allowed_in": "Raman and infrared", "gruneisen_parameter": -1.4, "slope_cm-1_per_GPa": -1.8, "kinetic_energy_and_motion": "As 78%, Mg 19%"}, {"frequency_cm-1": 126, "symmetry": "B2", "allowed_in": "Raman and infrared", "gruneisen_parameter": -0.3, "slope_cm-1_per_GPa": -0.6, "kinetic_energy_and_motion": "As 61%, Mg 23%, Si 15%"}, {"frequency_cm-1": 137, "symmetry": "B1", "allowed_in": "Raman", "gruneisen_parameter": -0.2, "slope_cm-1_per_GPa": -0.5, "kinetic_energy_and_motion": "As 57%, Mg 35%"}, {"frequency_cm-1": 139, "symmetry": "E", "allowed_in": "Raman and infrared", "gruneisen_parameter": -0.1, "slope_cm-1_per_GPa": -0.3, "kinetic_energy_and_motion": "As 78%, Si 17%"}, {"frequency_cm-1": 170, "symmetry": "A2", "allowed_in": "neither Raman nor infrared", "gruneisen_parameter": 0.79, "slope_cm-1_per_GPa": 2.1, "kinetic_energy_and_motion": "As 100%"}, {"frequency_cm-1": 196, "symmetry": "A1", "allowed_in": "Raman", "gruneisen_parameter": 1.17, "slope_cm-1_per_GPa": 3.5, "kinetic_energy_and_motion": "As 100%"}, {"frequency_cm-1": 220, "symmetry": "A2", "allowed_in": "neither Raman nor infrared", "gruneisen_parameter": 1.28, "slope_cm-1_per_GPa": 4.3, "kinetic_energy_and_motion": "As 100%"}, {"frequency_cm-1": 265, "symmetry": "B2", "allowed_in": "Raman and infrared", "gruneisen_parameter": 1.22, "slope_cm-1_per_GPa": 4.9, "kinetic_energy_and_motion": "Mg 64%, As 35%"}, {"frequency_cm-1": 281, "symmetry": "E", "allowed_in": "Raman and infrared", "gruneisen_parameter": 1.6, "slope_cm-1_per_GPa": 6.9, "kinetic_energy_and_motion": "Mg 83%"}, {"frequency_cm-1": 286, "symmetry": "E", "allowed_in": "Raman and infrared", "gruneisen_parameter": 1.68, "slope_cm-1_per_GPa": 7.4, "kinetic_energy_and_motion": "Mg 80%, As 20%"}, {"frequency_cm-1": 286, "symmetry": "B1", "allowed_in": "Raman", "gruneisen_parameter": 1.26, "slope_cm-1_per_GPa": 5.5, "kinetic_energy_and_motion": "Mg 62%, As 38%"}, {"frequency_cm-1": 364, "symmetry": "B2", "allowed_in": "Raman and infrared", "gruneisen_parameter": 1.3, "slope_cm-1_per_GPa": 7.3, "kinetic_energy_and_motion": "Si 71%, As 29%; stretches Si–As"}, {"frequency_cm-1": 374, "symmetry": "E", "allowed_in": "Raman and infrared", "gruneisen_parameter": 1.43, "slope_cm-1_per_GPa": 8.2, "kinetic_energy_and_motion": "Si 81%, As 18%; stretches Si–As"}, {"frequency_cm-1": 388, "symmetry": "B1", "allowed_in": "Raman", "gruneisen_parameter": 0.97, "slope_cm-1_per_GPa": 5.8, "kinetic_energy_and_motion": "Si 92%; stretches Si–As"}, {"frequency_cm-1": 393, "symmetry": "E", "allowed_in": "Raman and infrared", "gruneisen_parameter": 1.11, "slope_cm-1_per_GPa": 6.7, "kinetic_energy_and_motion": "Si 81%, As 19%; stretches Si–As"}], "bulk_modulus_GPa": 65, "percent_change_of_axes_for_1_percent_of_volume": {"a": 0.25, "c": 0.49}}, "structure": {"cell": {"a": 5.917, "c": 10.686}, "sites": [["Mg", "4a", 0, 0, 0], ["Si", "4b", 0, 0, 0.5], ["As", "8d", 0.2865, 0.25, 0.125]], "relaxed_in": "r²SCAN", "starting_structure": "a calculated one from the Materials Project"}, "ground_state": {"method": "r²SCAN", "program": "dft", "energy_above_hull_meV_per_atom": 0, "magnetic_order": "none"}, "notes_on_the_results": {"notes": ["A separate calculation of its harmonic spectrum, by frozen waves, found no imaginary mode at its own wavevectors."]}, "run_times": {"this_property": ["r²SCAN relaxation in a fixed cell, 7 runs (8 atoms, 200 k-points): from 11 s (1 step) to 24 s (2 steps) on 4 vCPUs, summing to 2.0 min.", "r²SCAN DFPT Γ-point phonons with their ground state, 3 runs (8 atoms, 75 k-points): 49 to 60 s each on 16 vCPUs (AMD EPYC), summing to 2.7 min.", "Together these used 52 vCPU-minutes."]}}